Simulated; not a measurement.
{"formula": "HgPdTeO6", "space_group": "P-31c", "property": "Bader charges", "method": {"name": "r²SCAN, with Bader's analysis of the density", "program": "our DFT code", "known_error": "In our tests on over 100 crystals, our DFT code's and VASP's mean charges of an element differed by 0.01 e in the median, and by about 0.3 e at most, in perchlorates, where our DFT code's match a calculation with all the electrons."}, "notes": ["A Bader charge is not an oxidation state: in a salt it's usually smaller, and in an alloy it also counts how the atoms share the space.", "Our own script averages the atoms' charges, and gives any maximum of the density on a bond between two like atoms of a non-metal or metalloid to those atoms.", "The values leave out spin–orbit coupling.", "The remaining notes are on the crystal's structure and ground state.", "In our tests on compounds of Rh, Ir, Pd, Pt or Au with oxygen or a halogen, the gap in r²SCAN was typically 30 to 50% narrower than HSE06's, which may itself be too wide."], "values": {"mean_charges_e": {"Hg": 1.28, "Pd": 1.53, "Te": 3.35, "O": -1.03}, "mean_basin_volumes_Å3": {"Hg": 17.9, "Pd": 11.0, "Te": 8.8, "O": 13.0}}, "structure": {"cell": {"a": 5.192, "c": 9.891}, "sites": [["Hg", "2b", 0, 0, 0], ["Pd", "2c", "1/3", "2/3", 0.25], ["Te", "2d", "2/3", "1/3", 0.25], ["O", "12i", 0.0078, 0.3711, 0.6413]], "relaxed_in": "r²SCAN", "starting_structure": "a calculated one from the Alexandria database"}, "ground_state": {"method": "r²SCAN", "program": "our DFT code", "energy_above_hull_meV_per_atom": 0, "magnetic_order": "none"}, "run_times": {"this_property": ["Our DFT code, r²SCAN single point with Bader charges (18 atoms, 196 k-points): 53 s on 4 vCPUs (Intel Xeon)."]}}